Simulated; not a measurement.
{"formula": "La3Pd2Au9", "space_group": "Immm", "property": "plasma frequency and Fermi velocity", "method": {"name": "r²SCAN", "program": "The DFT code and BoltzTraP2 26.3.1", "known_error": "In our tests on 28 metals, its plasma frequencies missed the measured ones by 13% in the median and were mostly too high, most of all in the magnets Fe and FeSn, at 1.7 and 2.6 times the measured."}, "notes": ["BoltzTraP2 interpolated the bands from 818 irreducible k-points. The sums over the Fermi surface are at 300 K, without spin–orbit coupling. The plasma frequency is Drude's, unscreened. All electrons are taken to have one mean free path λ, which isn't calculated. Correlations that make electrons heavier are left out."], "values": {"plasma_frequency_eV": 3.33, "rms_fermi_velocity_1e5_m_per_s": 5.28, "resistivity_times_mean_free_path_1e-16_ohm_m2": 25.2, "lowest_plasma_frequency_eV": 2.58, "highest_plasma_frequency_eV": 4.24, "resistivity_times_mean_free_path_along_best_axis_1e-16_ohm_m2": 15.8, "resistivity_times_mean_free_path_along_worst_axis_1e-16_ohm_m2": 37.4}, "structure": {"cell": {"a": 4.607, "b": 9.97, "c": 13.026}, "sites": [["La", "2a", 0, 0, 0], ["La", "4i", 0, 0, 0.3043], ["Pd", "4h", 0, 0.1669, 0.5], ["Au", "2d", 0.5, 0, 0.5], ["Au", "8l", 0, 0.2766, 0.1234], ["Au", "8l", 0, 0.3636, 0.3389]], "relaxed_in": "r²SCAN", "starting_structure": "a calculated one from the Alexandria database"}, "ground_state": {"method": "r²SCAN", "program": "dft", "energy_above_hull_meV_per_atom": 43, "magnetic_order": "none"}, "notes_on_the_results": {"notes": ["The plasma frequency is 4.24 eV along a, 2.93 along c and 2.58 along b, with a root mean square of 3.33. On their own k-mesh, these sums have 0.32 states per eV and atom at the Fermi level.", "The resistivity times λ is 15.8 × 10⁻¹⁶ Ω m² along a, 34.2 along c and 37.4 along b, with a harmonic mean of 25.2."]}, "run_times": {"this_property": ["r²SCAN single point with band energies, 7 runs (14 atoms, 160 k-points): from 13 s (bands at 120 k-points) to 96 s (bands at 818 k-points) on 16 vCPUs, summing to 6.4 min.", "BoltzTraP2, band interpolation and Boltzmann transport, 4 runs (14 atoms, 8 bands): from 4 s (54 irreducible k-points) to 5 s (818 irreducible k-points) on 4 vCPUs (AMD EPYC), summing to 17 s.", "Together these used 1.7 vCPU-hours."]}}